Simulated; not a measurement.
{"formula": "ScCo3Ge2", "space_group": "P6/mmm", "property": "relaxed structure and formation energy", "method": {"name": "r²SCAN", "program": "dft", "known_error": "On magnetic metals in our tests, it missed measured formation enthalpies by 0.08 eV per atom and volumes by 2% on average. Its competing phases and elements may have used any of our builds. Put on one zero, their energies agreed within 0.13 meV per atom in nine of ten, but about one magnetic run in fifty ended in another state."}, "notes": ["A learned potential took the relaxation's first steps, and DFT finished it. No distortion of lower symmetry was looked for, except any that an order of spins or orbitals brings, so the crystal may be unstable against one.", "The hull is built from a list of measured and predicted phases of these elements, in the same method. Most of those were relaxed by a learned potential and then loosely by DFT, which in a few left the potential's cell as it was.", "In our tests the cohesive energies of 22 transition metals missed by 0.4 eV per atom on average, and a compound carries its elements' errors in proportion.", "The states at the Fermi level are averaged over about 0.1 eV.", "The formation energy is relative to hcp Sc (ferromagnetic in r²SCAN, unlike the real metal; the moments lower that metal by about 40 meV per Sc atom), ferromagnetic fcc Co (lower in r²SCAN than its usual form) and diamond Ge.", "Our list of phases has no other structure of this formula, so none was compared.", "r²SCAN puts the magnetic metals Cr, Fe and Co too low in energy beside many of their compounds, so one that has been made can seem unstable, most of all where that element is among its competing phases. In our tests, the formation energies of CoSb, Co₂P, Zr₂Co, HfCo₂, FeGe, FeSi and Cr₃Si lay about 0.1 to 0.2 eV per atom above measured ones, but those of Pt's alloys with Cr or Fe (CrPt₃, FePt, FePt₃ and Fe₃Pt) lay about as far below.", "r²SCAN can give a metal moments that are too large, or that the real one lacks, and can choose the wrong order."], "caution": "Some of these results are doubtful; see the notes after them.", "structure": {"cell": {"a": 5.08, "c": 3.678}, "sites": [["Sc", "1a", 0, 0, 0], ["Co", "3g", 0.5, 0, 0.5], ["Ge", "2c", "1/3", "2/3", 0]], "relaxed_in": "r²SCAN", "before_relaxation": {"source": "a calculated one from the Alexandria database", "space_group": "P6/mmm", "cell": {"a": 5.128, "c": 3.668}, "sites": [["Sc", "1a", 0, 0, 0], ["Co", "3g", 0.5, 0, 0.5], ["Ge", "2c", "1/3", "2/3", 0]]}}, "values": {"formation_energy_eV_per_atom": -0.286, "energy_above_hull_meV_per_atom": 111, "cohesive_energy_eV_per_atom": 4.61, "band_gap_eV": 0.0, "states_at_fermi_level_per_eV_per_atom": 0.45, "unenhanced_sommerfeld_coefficient_mJ_per_K2_per_mol_of_atoms": 1.06, "density_g_per_cm3": 7.41, "volume_Å3_per_atom": 13.7, "magnetic_order": "antiferromagnetic", "kind_of_order_is_decided_in_this_method": false, "net_moment_μB_per_formula_unit": 0.0, "dimensions_of_bonding": 3, "is_polar": false, "nearest_neighbours_Å": {"Co–Ge": 2.35, "Sc–Ge": 2.93}, "neighbours": {"Sc": "6 Ge at 2.93 Å, 12 Co at 3.14 Å and 2 Sc at 3.68 Å", "Co": "4 Ge at 2.35 Å, 4 Co at 2.54 Å and 4 Sc at 3.14 Å [icosahedron]", "Ge": "6 Co at 2.35 Å, 3 Sc at 2.93 Å and 3 Ge at 2.93 Å"}, "lowest_mixture_of_other_formulas": [{"formula": "Sc4Co7Ge6", "space_group": "Im-3m", "share_of_atoms": 0.708, "formation_energy_eV_per_atom": -0.536, "structure_is_from": "the Materials Project"}, {"formula": "CoGe", "space_group": "Pnma", "share_of_atoms": 0.167, "formation_energy_eV_per_atom": -0.104, "structure_is_by_analogy": true}, {"formula": "Co", "share_of_atoms": 0.125}], "energy_above_that_mixture_meV_per_atom": 111}, "notes_on_the_results": {"notes": ["The magnetic order is undecided, since the lowest states are too close to rank with confidence.", "In its magnetic order, a distortion strains the crystal by up to 0.8%, which is averaged out in the structure that is given."]}, "run_times": {"relaxation_and_ground_state": ["The learned potential PET-OMat, first guess at the structure, which DFT may not use (6 atoms): 7 s on 4 vCPUs (Intel Xeon).", "r²SCAN single point, 19 runs: from 7 s (6 atoms, 480 k-points, light settings) to 5.2 min (12 atoms, 240 k-points, spin-polarised, light settings) on 4 vCPUs (Intel Xeon), summing to 17 min.", "r²SCAN single point, 2 runs (12 atoms, 700 k-points, spin-polarised): 12 to 36 s each on 16 vCPUs.", "r²SCAN relaxation (6 atoms, 640 k-points, 6 steps): 18 s on 4 vCPUs (Intel Xeon).", "r²SCAN relaxation, 9 runs: from 7 s (6 atoms, 1,400 k-points, 4 steps) to 73 s (12 atoms, 700 k-points, spin-polarised, 4 steps) on 16 vCPUs, summing to 3.5 min.", "r²SCAN single point with band energies (12 atoms, 700 k-points, bands at 279 k-points, spin-polarised): 49 s on 16 vCPUs (AMD EPYC).", "Together these used 2.5 vCPU-hours."]}}